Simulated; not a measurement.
{"formula": "IrGe2", "space_group": "Cmce", "property": "plasma frequency and Fermi velocity", "method": {"name": "r²SCAN", "program": "The DFT code and BoltzTraP2 26.3.1", "known_error": "In our tests on 28 metals, its plasma frequencies missed the measured ones by 13% in the median and were mostly too high, most of all in the magnets Fe and FeSn, at 1.7 and 2.6 times the measured."}, "notes": ["BoltzTraP2 interpolated the bands from 3316 irreducible k-points. The sums over the Fermi surface are at 300 K, without spin–orbit coupling. The plasma frequency is Drude's, unscreened. All electrons are taken to have one mean free path λ, which isn't calculated. Correlations that make electrons heavier are left out."], "structure": {"cell": {"a": 11.533, "b": 5.84, "c": 5.851}, "sites": [["Ir", "8d", 0.1197, 0, 0], ["Ge", "8e", 0.25, 0.2489, 0.25], ["Ge", "8f", 0, 0.15, 0.6496]], "relaxed_in": "r²SCAN", "starting_structure": "a calculated one from the Alexandria database"}, "values": {"plasma_frequency_eV": 5.0, "rms_fermi_velocity_1e5_m_per_s": 6.96, "resistivity_times_mean_free_path_1e-16_ohm_m2": 14.9, "lowest_plasma_frequency_eV": 3.18, "highest_plasma_frequency_eV": 5.71, "resistivity_times_mean_free_path_along_best_axis_1e-16_ohm_m2": 11.8, "resistivity_times_mean_free_path_along_worst_axis_1e-16_ohm_m2": 30.0}, "ground_state": {"method": "r²SCAN", "program": "dft", "energy_above_hull_meV_per_atom": 42, "magnetic_order": "none"}, "notes_on_the_results": {"notes": ["The plasma frequency is 5.71 eV along c, 5.67 along b and 3.18 along a, with a root mean square of 5.00. On their own k-mesh, these sums have 0.32 states per eV and atom at the Fermi level.", "The resistivity times λ is 11.8 × 10⁻¹⁶ Ω m² along c, 12.0 along b and 30.0 along a, with a harmonic mean of 14.9."]}, "run_times": {"this_property": ["r²SCAN single point with band energies, 11 runs (12 atoms, 300 k-points): from 11 s (bands at 72 k-points) to 40 s (bands at 1,105 k-points) on 16 vCPUs (AMD EPYC), summing to 5.0 min.", "BoltzTraP2, band interpolation and Boltzmann transport, 4 runs (12 atoms, 6 bands): from 5 s (72 irreducible k-points) to 10 s (1,212 irreducible k-points) on 4 vCPUs (AMD EPYC), summing to 28 s.", "BoltzTraP2, band interpolation and Boltzmann transport (12 atoms, 6 bands, 3,316 irreducible k-points): 35 s on 32 vCPUs (AMD EPYC).", "Together these used 1.7 vCPU-hours."]}}